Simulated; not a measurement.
{"formula": "BaTeO3", "space_group": "P2_1/m", "property": "point defect", "of": {"defect": "O vacancy", "site": ["O", "2e", 0.8453, 0.25, 0.8872]}, "method": {"name": "DD-RSH-CAM supercell at one k-point, with the atoms held where r²SCAN left them after a search in PBEsol, and corrected for its size", "program": "VASP 6.6.1, with our DFT code for the band gap and the permittivities, and pydefect 0.10.1 for the correction", "known_error": "Seven anion vacancies' levels were 0.2 eV from measured ones on average."}, "notes": ["The remaining notes are on the crystal's structure and ground state.", "The gap in r²SCAN is typically 20 to 30% too narrow, by our tests."], "caution": "Some of these results are doubtful; see the notes after them.", "structure": {"cell": {"a": 4.638, "b": 5.937, "c": 7.102, "beta": 106.33}, "sites": [["Ba", "2e", 0.1608, 0.25, 0.3107], ["Te", "2e", 0.4292, 0.25, 0.8505], ["O", "2e", 0.8453, 0.25, 0.8872], ["O", "4f", 0.3223, 0.0123, 0.672]], "relaxed_in": "r²SCAN", "starting_structure": "a measured one from the Crystallography Open Database"}, "values": {"host_band_gap_eV": 5.08, "stable_charges": [2, 0, -1], "further_charges_may_be_stable": true, "transition_levels": [{"charges": "+2/0", "above_valence_band_eV": 2.86, "below_conduction_band_eV": 2.22}, {"charges": "0/-1", "above_valence_band_eV": 4.61, "below_conduction_band_eV": 0.48}]}, "ground_state": {"method": "r²SCAN", "program": "our DFT code", "energy_above_hull_meV_per_atom": 0, "magnetic_order": "none"}, "repeats": [{"of": "the study of a defect in DD-RSH-CAM", "report": ["Our DFT code repeated one DD-RSH-CAM run for each charge that counts, on the structure that was picked from VASP's runs, with its own PAW files. Counting from the valence-band top, it has (+2/0) at 2.86 eV (2.86 eV); (0/−1) at 4.60 eV (4.61 eV); (−1/−2) at 4.97 eV (5.00 eV). VASP's values are in brackets. The gap, the step from the supercell's k-point to the true valence-band top and the permittivity weren't repeated. Our DFT code's orbitals weren't examined, so VASP's runs decide which states count."], "run_times": {"this_calculation": ["Our DFT code, DD-RSH-CAM single point, 6 runs (1 k-point): from 3.1 min (59 atoms) to 8.5 min (59 atoms, spin-polarised, charged cell) on 16 vCPUs (AMD EPYC), summing to 30 min.", "pydefect, finite-size charge corrections, 4 runs: 2 to 3 s each on 4 vCPUs (AMD EPYC), summing to 9 s.", "Our DFT code, r²SCAN single point with band energies (10 atoms, 108 k-points, bands at 26 k-points): 16 s on 4 vCPUs (AMD EPYC).", "Together these used 8.1 vCPU-hours."]}}], "notes_on_the_results": {"notes": ["Charges from +2 to −2 were calculated, in a supercell of 60 atoms whose images lie 11.2 Å apart. There, at one mean-value k-point, away from Γ, VASP relaxed ten defect structures with PBEsol, and then, with r²SCAN, the best at each charge that the defect held. A relaxation stops, often at its first step in the second functional, once it is predicted to gain under 4 meV more in the first or 8 meV in the second, and that gain is counted. One that runs out of steps may have up to 50 meV left. The size correction (after Kumagai and Oba) uses a static permittivity of 8.9 to 19.6 by axis. Of two sites it is on the one that is lowest at a charge of +2, by 0.39 eV in PBEsol. Its other charges were started only there, and on another site its levels may differ.", "VASP then ran DD-RSH-CAM on five of the defect's structures and on the perfect cell, with the atoms held. Those are the states that were stable in r²SCAN or might become so, and the hybrid hasn't tested any other charge. The valence-band top is the perfect cell's highest level, moved by r²SCAN's step from its k-point to the true top, and the gap of 5.1 eV is DD-RSH-CAM's by our DFT code. These values leave out spin–orbit coupling, which hardly changes the ground state's gap. DD-RSH-CAM's share of exact exchange falls from 100% at short range to 28% at long range, which is the inverse of the crystal's electronic permittivity, and is half way between at 0.4 Å.", "A charge of −2 isn't counted, since its last carriers may belong to the host, and stay near the defect only in so small a cell. But it may be a real state of the defect.", "As the Fermi level rises through the gap, the defect's charge seems to go from +2 to 0, then −1, then −2. (+2/0) lies 2.86 eV above the valence-band top and 2.22 eV below the conduction-band bottom. It takes more than one electron at once (negative U), and there the charge +1 lies 0.30 eV higher. (0/−1) lies 4.61 eV above the valence-band top and 0.48 eV below the conduction-band bottom. (−1/−2) isn't settled, and came out 5.00 eV above the valence-band top and 0.09 eV below the conduction-band bottom.", "Counting from the valence-band top, the study from r²SCAN's energies, in HSE06's gap of 3.9 eV, has (+2/0) at 1.95 eV; (0/−1) at 3.45 eV. That puts (+2/0) 1.95 eV and (0/−1) 0.45 eV below HSE06's conduction-band bottom.", "At a charge of +2, its nearest Te (at first 1.87 Å away) moves about 0.7 Å outwards. At a charge of 0, its nearest Te (at first 1.87 Å away) moves about 0.45 Å inwards. At a charge of −1, with one unpaired electron and 49% of the atoms' spin on one Te and two O, its nearest Te (at first 1.87 Å away) moves about 0.45 Å inwards. At a charge of −2, its nearest Te (at first 1.87 Å away) moves about 0.45 Å inwards.", "At a charge of +2, DD-RSH-CAM leaves a force of 1.6 eV/Å, net of any in the perfect cell, on an atom, so that state might gain up to some tenths of an eV by relaxing.", "That near the conduction-band bottom, and at so high a charge, (−1/−2) may not lie in the gap at all, given the error of the correction for the cell's size.", "In the study in r²SCAN, the last electron at a charge of −1 is bound hardly more deeply, if at all, than one that traps itself in the perfect crystal, which gains perhaps 0.51 eV with its self-interaction avoided. So it may belong or pass to the host, and that charge may not be stable. In our tests on nine oxides of Zn, Cd or main-group metals, DD-RSH-CAM's gap was always wider than the measured one, by 0.7 eV on average. So this gap may be too wide, and levels may lie nearer one edge or both than is given."]}, "run_times": {"this_property": ["Our DFT code, r²SCAN DFPT permittivity and Born charges with their ground state (10 atoms, 48 k-points, further k-points of its own for the field's response): 20 s on 16 vCPUs (AMD EPYC).", "Our DFT code, RPA@r²SCAN dielectric matrix at one q-point with its ground state (10 atoms, 4 k-points, 783 empty bands, 150 eV screening cutoff): 14 s on 16 vCPUs (AMD EPYC).", "Our DFT code, DD-RSH-CAM single point (10 atoms, 36 k-points): 37 s on 16 vCPUs (AMD EPYC).", "Our DFT code, DD-RSH-CAM's screened stand-in single point with band energies (10 atoms, 36 k-points, bands at 4 k-points): 66 s on 16 vCPUs (AMD EPYC).", "Our DFT code, r²SCAN single point (10 atoms, 48 k-points): 10 s on 4 vCPUs (Intel Xeon 6975P-C).", "Our DFT code, HSE06 single point with band energies (10 atoms, 36 k-points, bands at 4 k-points): 57 s on 16 vCPUs (AMD EPYC).", "Our DFT code, r²SCAN single point with band energies (10 atoms, 108 k-points, bands at 4 k-points): 12 s on 4 vCPUs (AMD EPYC).", "Our DFT code, r²SCAN DFPT Γ-point phonons, permittivity and Born charges with their ground state (10 atoms, 48 k-points, further k-points of its own for the field's response): 4.5 min on 4 vCPUs (AMD EPYC 7R43).", "Our DFT code, r²SCAN DFPT Γ-point phonons with their ground state (10 atoms, 200 k-points): 18 s on 16 vCPUs (AMD EPYC 9R45).", "pydefect, finite-size charge corrections, 17 runs: 2 s each on 4 vCPUs, summing to 34 s.", "Its runs, timed or not, include those on the perfect crystal, and the semilocal search for the defect's structures."]}}